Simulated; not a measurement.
{"formula": "CoNiRhIr", "space_group": "R3m", "property": "Bader charges", "method": {"name": "r²SCAN, with Bader's analysis of the density", "program": "our DFT code", "known_error": "In our tests on over 100 crystals, our DFT code's and VASP's mean charges of an element differed by 0.01 e in the median, and by about 0.3 e at most, in perchlorates, where our DFT code's match a calculation with all the electrons."}, "notes": ["A Bader charge is not an oxidation state: in a salt it's usually smaller, and in an alloy it also counts how the atoms share the space.", "Our own script averages the atoms' charges, and gives any maximum of the density on a bond between two like atoms of a non-metal or metalloid to those atoms.", "Electrons between the atoms, as in an electride, count as an atom's unless the density has a maximum there.", "The values leave out spin–orbit coupling.", "The remaining notes are on the crystal's structure and ground state.", "r²SCAN puts the magnetic metals Cr, Fe and Co too low in energy beside many of their compounds, so one that has been made can seem unstable, most of all where that element is among its competing phases.", "r²SCAN can give a metal moments that are too large, or that the real one lacks, and can choose the wrong order."], "structure": {"cell": {"a": 2.642, "c": 25.021}, "sites": [["Co", "3a", 0, 0, 0], ["Ni", "3a", 0, 0, 0.2566], ["Rh", "3a", 0, 0, 0.84], ["Ir", "3a", 0, 0, 0.416]], "relaxed_in": "r²SCAN", "starting_structure": "a calculated one from the Alexandria database"}, "values": {"mean_charges_e": {"Co": 0.28, "Ni": 0.02, "Rh": -0.06, "Ir": -0.24}, "mean_basin_volumes_Å3": {"Co": 10.7, "Ni": 11.3, "Rh": 13.7, "Ir": 14.7}}, "ground_state": {"method": "r²SCAN", "program": "our DFT code", "energy_above_hull_meV_per_atom": 77, "magnetic_order": "antiferromagnetic"}, "run_times": {"this_property": ["Our DFT code, r²SCAN single point with Bader charges (8 atoms, 961 k-points, spin-polarised): 6.4 min on 4 vCPUs (Intel Xeon)."]}}